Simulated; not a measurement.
{"property": "how strain changes a hop's barrier", "host": "bixbyite Y2O3", "formula": "Y2O3", "defect": "an interstitial Ag", "symbol": "Ag_i", "method": "Plane-wave PAW DFT, in a supercell of 160 sites with one k-point away from Γ, Gaussian smearing of 0.01 eV and no symmetry, at 0 K and without vibrations, dispersion or spin–orbit coupling. The starts are the lowest form and the highest saddle of the lowest path for long-range travel that a search with elastic bands had found in r²SCAN, without strain and with an older build. r²SCAN relaxed the atoms to 0.005 eV/Å without strain, and to 0.01 at each strain of the series. The saddle, to twice those forces, came from a minimum-mode search that tested its curvature and order once but not its ends, and was mostly followed by relaxations across that mode and our own Newton steps along it. HSE06 and PBEsol each moved the atoms again, without strain. Each method has its own lattice and elastic constants, and its cutoff's middle is 570 eV in r²SCAN, 510 eV in HSE06 and 510 eV in PBEsol. Each relaxed cell was searched for lower electronic states. A strained one starts from the unstrained structure and magnetic order, so another form may come lower under strain. Dipoles come from the stress less the perfect supercell's, averaged over the defect's own symmetry. Charged formation energies have Kumagai and Oba's correction, with r²SCAN's static permittivity and its slope in the strain. Their dipoles take the band edge's own slope, in place of the program's estimated offset. A barrier is a plain difference of energies.", "known_error": "This kind missed its check against measurements. The main methods missed five measured migration volumes, all small, by 93% of their mean size on average. Only one was in a host with a gap, germanium, where r²SCAN has the right sign but over twice the size. No saddle's anisotropy was checked. A migration volume can depend on the supercell's size, mostly in oxides and Ge. In r²SCAN a larger supercell changed 13 of 77 migration volumes by over 10% and 0.5 Å³, with a median of 19% among those. Ten of them were among the 32 in oxides, and two among the five in Ge.", "definitions": "Strain and stress are positive in tension. The conventional cell's a lies along x and its b in the plane of x and y, and tensors are listed as xx, yy, zz, yz, xz and xy. The elastic dipole is minus the formation energy's slope in the strain, with the atoms' chemical potentials fixed. The relaxation volume is that energy's slope in the pressure, where 1 Å³ is 6.24 meV/GPa. It's the crystal's change of volume at a fixed number of sites. An atom's listed neighbours are only its nearest, and may leave out bonds that are over about a tenth longer. A charged defect's values depend on where its electrons go, and have the Fermi level tied to the valence band's top unless they name the conduction band. Where a strain splits either edge, dipoles and slopes take its mean. The barrier is the saddle's energy over the lowest form's, which needn't lie beside it, and leaves out the defect's formation. The migration dipole is the saddle's less the mean over the lowest form's orientations, and a positive migration volume means that pressure raises the barrier. Under biaxial strain the crystal is a film on the named plane with a free face, and under uniaxial stress a bar along the named direction with free sides, both by linear elasticity. Slopes are for the printed orientation under each equivalent plane or direction. The series takes at each sign the one that lowers the energy most, as if the defect could turn, and does so for the form and the saddle separately, so it gives the easiest copy of this hop, which needn't be enough for long-range travel. The barrier's slopes hold only while a strain splits the lowest form's orientations by less than kT.", "notes": ["The search for this path had a lower r²SCAN barrier in a larger supercell, so the barrier here, and any rate from it, probably depends on the cell's size.", "Another form lay within 0.15 eV of the lowest, and could fall below it under strain.", "This charge needn't be the stable one at a given Fermi level."], "host_crystal": {"space_group": "Ia-3", "a_b_c_Å": {"r²SCAN": [10.609, 10.609, 10.609], "HSE06": [10.587, 10.587, 10.587], "PBEsol": [10.544, 10.544, 10.544]}, "volume_per_atom_Å3": {"r²SCAN": 14.93, "HSE06": 14.83, "PBEsol": 14.65}, "bulk_modulus_GPa": {"r²SCAN": 149, "HSE06": 149, "PBEsol": 149}, "elastic_constants_in_r²SCAN_GPa": {"C11": 223, "C12": 112, "C44": 75}, "band_gap_eV": {"r²SCAN": 4.67, "HSE06": 5.69, "PBEsol": 4.12}, "gap_under_pressure_meV_per_GPa": {"r²SCAN": 27.2, "HSE06": 28.9, "PBEsol": 25.6}}, "lowest_form": {"charge": 1, "net_spin_μB": 0, "structure_in_r²SCAN": {"point_group_within_0.1_Å": "-3", "in_words": "One Ag lies between the sites, with 6 O at 2.38 Å and 6 Y at 2.81 Å.", "nearest_atoms_Å": ["Ag 0.00 0.00 0.00", "O -1.29 1.17 1.62", "O -1.62 -1.29 -1.17", "O 1.17 -1.62 1.29", "O 1.29 -1.18 -1.62", "O 1.62 1.29 1.18", "O -1.18 1.62 -1.29", "Y 0.01 -2.79 -0.37", "Y -2.79 0.37 -0.01", "Y -0.37 -0.01 -2.79", "Y -0.01 2.79 0.37", "Y 2.79 -0.37 0.01", "Y 0.37 0.01 2.79"]}, "Bader_charges_and_volumes_in_r²SCAN": "Ag +0.44 e and 15.4 Å³; the perfect host's O -1.47 e and 16.2 Å³; the perfect host's Y +2.21 e and 12.9 Å³", "elastic_dipole_eV": {"r²SCAN": [11.2, 11.2, 11.2, 1.4, 1.4, -1.4], "HSE06": [11.2, 11.2, 11.2, 1.5, 1.5, -1.5], "PBEsol": [11.1, 11.1, 11.1, 1.4, 1.4, -1.4]}, "relaxation_volume_Å3": {"r²SCAN": 12.0, "HSE06": 12.1, "PBEsol": 11.9}, "relaxation_volume_with_the_Fermi_level_at_the_conduction_band_Å3": {"r²SCAN": 16.4, "HSE06": 16.7, "PBEsol": 16.0}}, "saddle": {"charge": 1, "net_spin_μB": 0, "structure_in_r²SCAN": {"point_group_within_0.1_Å": "1", "in_words": "One Ag lies between the sites, with 3 O at 2.10 to 2.23 Å and 3 Y at 2.59 to 2.77 Å. The host's other largest moves are Y by 0.58 Å.", "nearest_atoms_Å": ["Ag 0.00 0.00 0.00", "O 0.12 -1.93 -0.81", "O 0.40 0.90 1.88", "O -2.08 0.35 -0.71", "Y 2.20 -0.91 1.02", "Y -1.37 2.15 0.82", "Y -0.98 -0.78 -2.47"]}, "Bader_charges_and_volumes_in_r²SCAN": "Ag +0.45 e and 16.5 Å³", "elastic_dipole_eV": {"r²SCAN": [10.7, 12.8, 14.5, 4.3, 4.3, -3.7], "HSE06": [11.1, 13.0, 14.7, 4.4, 4.3, -3.9], "PBEsol": [10.4, 12.2, 13.9, 4.1, 4.1, -3.7]}, "relaxation_volume_Å3": {"r²SCAN": 13.6, "HSE06": 13.9, "PBEsol": 13.1}, "relaxation_volume_with_the_Fermi_level_at_the_conduction_band_Å3": {"r²SCAN": 18.0, "HSE06": 18.6, "PBEsol": 17.2}}, "hop": {"largest_moves_between_its_ends": "Ag by (1.3, 1.4, -1.1) Å", "barrier_eV": {"r²SCAN": 0.52, "HSE06": 0.54, "PBEsol": 0.5}, "migration_dipole_eV": {"r²SCAN": [-0.4, 1.6, 3.3, 4.3, 4.3, -3.7], "HSE06": [-0.1, 1.8, 3.5, 4.4, 4.3, -3.9], "PBEsol": [-0.7, 1.1, 2.8, 4.1, 4.1, -3.7]}, "migration_volume_Å3": {"r²SCAN": 1.6, "HSE06": 1.8, "PBEsol": 1.2}, "slopes_of_the_barrier": {"meV_per_%_of_biaxial_strain": {"(0 0 1)": {"r²SCAN": 22, "HSE06": 17, "PBEsol": 24}, "(0 1 0)": {"r²SCAN": -13, "HSE06": -16, "PBEsol": -9}, "(1 0 0)": {"r²SCAN": -54, "HSE06": -54, "PBEsol": -47}}, "meV_per_%_of_strain_under_uniaxial_stress": {"[1 1 0]": {"r²SCAN": 53, "HSE06": 53, "PBEsol": 54}, "[1 -1 0]": {"r²SCAN": -35, "HSE06": -39, "PBEsol": -35}, "[1 0 -1]": {"r²SCAN": 46, "HSE06": 45, "PBEsol": 45}, "[1 0 1]": {"r²SCAN": -56, "HSE06": -58, "PBEsol": -53}, "[0 1 -1]": {"r²SCAN": 30, "HSE06": 31, "PBEsol": 31}, "[0 1 1]": {"r²SCAN": -73, "HSE06": -74, "PBEsol": -68}}}, "classical_rates_with_an_assumed_prefactor_of_1e13_per_s": {"at_400_°C": {"log10_of_hops_per_s": {"r²SCAN": 9.1, "HSE06": 9.0, "PBEsol": 9.3}, "factor_at_1_GPa_of_pressure": {"r²SCAN": 0.84, "HSE06": 0.82, "PBEsol": 0.88}, "range_of_the_methods_in_decades": 0.3}}}, "agreement_of_the_methods": "Each of the defect's volumes and slopes has 3 methods. Of the 14 that aren't close to zero, they agree on every sign, and their range is a median 8% of the largest size.", "series_in_r²SCAN": {"hydrostatic_pressure": {"volume_change_%": [-1.5, 0.0, 1.5], "pressure_GPa": [2.31, 0.0, -2.16], "lowest_form": {"mean_distance_from_Ag_to_its_6_nearest_O_Å": [2.369, 2.379, 2.39]}, "saddle": {"mean_distance_from_Ag_to_its_3_nearest_O_Å": [2.137, 2.15, 2.164]}, "barrier_eV": [0.54, 0.518, 0.495]}, "biaxial_strain_on_(0 0 1)_unless_another_is_named": {"strain_%": [-2.0, -1.0, 0.0, 1.0, 2.0], "stress_GPa": [-4.7, -2.29, 0.0, 2.16, 4.2], "volume_change_per_unit_strain": 0.99, "lowest_form": {"mean_distance_from_Ag_to_its_6_nearest_O_Å": [2.366, 2.373, 2.379, 2.386, 2.393]}, "saddle": {"plane": ["(0 0 1)", "(0 0 1)", null, "(1 0 0)", "(1 0 0)"], "mean_distance_from_Ag_to_its_3_nearest_O_Å": [2.142, 2.148, 2.15, 2.168, 2.181]}, "barrier_eV": [0.443, 0.488, 0.518, 0.454, 0.367]}, "uniaxial_stress_along_[1 1 0]_unless_another_is_named": {"strain_%": [-1.0, 0.0, 1.0], "stress_GPa": [-1.81, 0.0, 1.76], "volume_change_per_unit_strain": 0.4, "lowest_form": {"direction": ["[1 1 0]", null, "[1 -1 0]"], "mean_distance_from_Ag_to_its_6_nearest_O_Å": [2.381, 2.379, 2.386]}, "saddle": {"direction": ["[1 1 0]", null, "[0 1 1]"], "mean_distance_from_Ag_to_its_3_nearest_O_Å": [2.147, 2.15, 2.154]}, "barrier_eV": [0.475, 0.518, 0.46]}}, "run_times": ["r²SCAN relaxation and search for lower states of the perfect supercell, in the DFT code (160 atoms): 117 s on 16 vCPUs (AMD EPYC).", "r²SCAN relaxation and search for lower states, in the DFT code (161 atoms): 289 s on 16 vCPUs (AMD EPYC 9755).", "r²SCAN relaxations and searches for lower states under strain of the perfect supercell, in the DFT code, 6 runs (160 atoms): 215 to 550 s each on 16 vCPUs (AMD EPYC).", "r²SCAN relaxations and searches for lower states under strain, in the DFT code (161 atoms): 2,332 s on 16 vCPUs (AMD EPYC 9755).", "r²SCAN saddle search and search for lower states, in the DFT code (161 atoms): 898 s on 16 vCPUs (AMD EPYC 9755).", "r²SCAN saddle searches and searches for lower states under strain, in the DFT code (161 atoms): 2,408 s on 16 vCPUs (AMD EPYC 9755).", "HSE06 relaxation and search for lower states of the perfect supercell, in the DFT code (160 atoms): 39 s on one H200.", "HSE06 relaxation and search for lower states, in the DFT code (161 atoms): 40 s on one H100.", "HSE06 saddle search and search for lower states, in the DFT code (161 atoms): 39 s on one H100.", "PBEsol relaxation and search for lower states of the perfect supercell, in the DFT code (160 atoms): 136 s on 8 vCPUs (AMD EPYC).", "PBEsol relaxation and search for lower states, in the DFT code (161 atoms): 175 s on 8 vCPUs (AMD EPYC 9755).", "PBEsol saddle search and search for lower states, in the DFT code (161 atoms): 213 s on 8 vCPUs (AMD EPYC 9755)."]}